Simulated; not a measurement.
{"formula": "Cu2CdSnS4", "space_group": "Pmn2_1", "property": "point defect", "of": {"defect": "Al on Sn's site"}, "method": {"name": "HSE06 supercell at one k-point, with the atoms held where r²SCAN left them after a search in PBEsol, and corrected for its size", "program": "VASP 6.6.1, with our DFT code for the band gap and the permittivities, and pydefect 0.10.1 for the correction"}, "notes": ["Charges from +1 to −1 were calculated, in a supercell of 64 atoms whose images lie 12.2 Å apart. There, at one mean-value k-point, away from Γ, VASP relaxed eight defect structures with PBEsol, and then, with r²SCAN, the best at each charge that the defect held. A relaxation stops, often at its first step in the second functional, once it is predicted to gain under 4 meV more in the first or 8 meV in the second, and that gain is counted. One that runs out of steps may have up to 50 meV left. The size correction (after Kumagai and Oba) uses a static permittivity of 10.8 to 11.8 by axis, from our DFT code's perturbation theory with r²SCAN. That functional gives this crystal a direct gap of only 0.33 eV, so the permittivity is a rough one, from a coarse k-mesh that avoids the points of high symmetry.", "Only the nearest neighbours are listed, so longer bonds may be left out.", "A shallow level's depth isn't the hybrid's own, since the model takes its mass and permittivity from the study in r²SCAN.", "The remaining notes are on the crystal's structure and ground state.", "r²SCAN puts Cu's and Ag's filled d levels too high, so such a compound's gap is typically 0.6 to 1.1 eV too narrow, and can close."], "caution": "Some of these results are doubtful; see the notes after them.", "values": {"host_band_gap_eV": 1.13, "stable_charges": [0, -1], "transition_levels": [{"charges": "0/-1", "above_valence_band_eV": 0.07, "below_conduction_band_eV": 1.06, "kind": "shallow acceptor"}]}, "structure": {"cell": {"a": 7.853, "b": 6.719, "c": 6.43}, "sites": [["Cu", "4b", 0.2504, 0.1677, 0], ["Cd", "2a", 0, 0.3335, 0.5015], ["Sn", "2a", 0, 0.6737, 0.9994], ["S", "2a", 0, 0.3235, 0.8981], ["S", "2a", 0, 0.6951, 0.3787], ["S", "4b", 0.257, 0.1477, 0.3573]], "relaxed_in": "r²SCAN", "starting_structure": "a guess, made by putting other elements into a known structure and scaling its cell"}, "ground_state": {"method": "r²SCAN", "program": "our DFT code", "energy_above_hull_meV_per_atom": 9, "magnetic_order": "none"}, "notes_on_the_results": {"notes": ["VASP then ran HSE06 on two of the defect's structures and on the perfect cell, with the atoms held. Those are the states that were stable in r²SCAN or might become so, and the hybrid hasn't tested any other charge. The valence-band top is the perfect cell's highest level, moved by r²SCAN's step from its k-point to the true top, and the gap of 1.1 eV is HSE06's by our DFT code. These values leave out spin–orbit coupling, which narrows the ground state's gap by 0.02 eV.", "As the Fermi level rises through the gap, the defect's charge goes from 0 to −1. (0/−1) is shallow: no deeper state of its hole was found, and a hydrogen-like model with a calculated band mass of 0.66 free-electron masses binds it by roughly 0.072 eV. No positive state was found to be stable in the gap.", "Counting from the valence-band top, the study from r²SCAN's energies, in the same gap, has (0/−1) shallow, about 0.072 eV from the valence-band top by a hydrogen-like model.", "At a charge of −1, it has 4 S at 2.27 Å, where Sn had 4 S at 2.44 Å.", "In HSE06 some of the charge is in a band at a charge of 0, so that state is left out.", "These further numbers aren't settled. A state at a charge of 0 isn't counted, since some of the charge is in a band. If it is counted, then by HSE06's own states, at 0 and −1, (0/−1) lies 0.13 eV above the valence-band top. The energy of so spread a hole depends on the cell. At its one k-point, the perfect crystal's highest filled level lies 0.12 eV below the valence-band top, and the hole gains up to 0.10 eV by exchange with itself.", "Another form of this crystal is 3 meV per atom lower, so this one may be unstable to a distortion that this supercell can't hold."], "on_the_method": {"known_error": "Only two deep acceptors' levels were checked, which were 0.06 and 0.13 eV deeper than measured."}}, "run_times": {"this_property": ["Our DFT code, r²SCAN single point (16 atoms, 36 k-points): 21 s on 4 vCPUs (Intel Xeon).", "Our DFT code, HSE06 single point with band energies (16 atoms, 54 k-points, bands at 1 k-point): 5.2 min on 16 vCPUs (Intel Xeon).", "Our DFT code, r²SCAN single point with band energies (16 atoms, 64 k-points, bands at 4 k-points): 25 s on 4 vCPUs (Intel Xeon).", "Our DFT code, r²SCAN DFPT permittivity and Born charges with their ground state (16 atoms, 36 k-points): 6.5 min on 16 vCPUs (Intel Xeon).", "Our DFT code, r²SCAN DFPT Γ-point phonons with their ground state (16 atoms, 36 k-points): 57 min on 16 vCPUs (Intel Xeon).", "pydefect, finite-size charge corrections, 8 runs: 2 to 3 s each on 4 vCPUs, summing to 20 s.", "Its runs, timed or not, include those on the perfect crystal, and the semilocal search for the defect's structures."]}}